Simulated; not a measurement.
{"series": "Hf on Sb's site in different crystals", "what_changes": "the host, in order of its band gap", "about": "These values are gathered from the members' own records, and the series may have further members that aren't given here. A pair of members is compared in the methods that have both. The methods disagree on it if two put it in opposite orders, each by more than any stated margin, and it's otherwise too close to tell if one is within that margin. Signs are counted likewise. A percentage is null where the mean size is within the margin. Agreement between methods doesn't show that they're right.", "quantities": [{"quantity": "the donor level, at which it stops being positive, in eV below the conduction-band bottom", "methods_and_checks": ["Each member is one guest atom in a supercell at one k-point, corrected for the cell's size, and usually by a larger cell in r²SCAN, which in narrow gaps has four. With VASP its structures were searched for in PBEsol and relaxed in r²SCAN, with rVV10 where that is named. The hybrids HSE06 and DD-RSH-CAM, in our DFT code, start mainly from those and from each other's, and r²SCAN's levels are set against HSE06's band edges, so the three aren't independent. Spin–orbit coupling is left out. Where an element has several sites, members may be on different ones. A value that isn't settled is left out, and the members' own records have further doubts. On 104 measured levels r²SCAN was 14% of the gap off on average, which passed our mark. It missed on 3d metals on a site and in Ge. On 105 measured levels HSE06 was 13% of the gap off on average, which passed our mark. It missed on 3d metals on a site, on interstitials and in Ge. On 98 measured levels DD-RSH-CAM was 16% of the gap off on average, which passed our mark. It missed on 3d metals on a site, on interstitials, in Ge, on single acceptors, on interstitial hydrogen and on 3d metals. The tests of the method as it's run here weren't blind: the calculation, and our rules for which values count, were refined after results on those cases had been seen, though nothing was fitted to them. In earlier blind tests against measurement, all three passed our mark on hydrogen and missed it on single donors, and r²SCAN passed it on 3d metals and missed it on single acceptors. A level in the gap is never negative, so the tally of signs says nothing here."], "members": [{"member": "Sb2Te3 (R-3m)", "note": "A hydrogen-like model gives it in each method.", "r²SCAN+rVV10": 0.0, "HSE06": 0.0, "DD-RSH-CAM": 0.0}, {"member": "BiSbTe3 (P2/m)", "note": "A hydrogen-like model gives it in each method.", "r²SCAN+rVV10": 0.0, "HSE06": 0.0, "DD-RSH-CAM": 0.0}, {"member": "Sb2Se3 (Pnma)", "note": "It is (+1/−1) in each method. HSE06 isn't given the part of the larger supercell's change that it has already gained.", "r²SCAN+rVV10": 0.21, "HSE06": 0.2, "DD-RSH-CAM": 0.16}, {"member": "Sb2S3 (Pnma)", "note": "It is (+1/−1) in each method.", "r²SCAN+rVV10": 0.39, "HSE06": 0.38, "DD-RSH-CAM": 0.38}], "agreement": {"margin": 0.05, "all methods": {"on_each_member's_sign": {"agree": 2, "disagree": 0, "too_close_to_tell": 2}, "on_each_pair's_order": {"agree": 5, "disagree": 0, "too_close_to_tell": 1}}, "HSE06 against r²SCAN+rVV10": {"on_each_member's_sign": {"agree": 2, "disagree": 0, "too_close_to_tell": 2}, "on_each_pair's_order": {"agree": 5, "disagree": 0, "too_close_to_tell": 1}, "mean_difference": -0.005, "mean_absolute_difference_as_percent_of_the_mean_size": 3.3, "mean_absolute_difference_in_changes_between_members_as_percent_of_their_mean_size": 2.9}, "DD-RSH-CAM against r²SCAN+rVV10": {"on_each_member's_sign": {"agree": 2, "disagree": 0, "too_close_to_tell": 2}, "on_each_pair's_order": {"agree": 5, "disagree": 0, "too_close_to_tell": 1}, "mean_difference": -0.015, "mean_absolute_difference_as_percent_of_the_mean_size": 10.0, "mean_absolute_difference_in_changes_between_members_as_percent_of_their_mean_size": 11.6}}}, {"quantity": "the acceptor level, at which it turns negative, in eV above the valence-band top", "methods_and_checks": ["Each member is one guest atom in a supercell at one k-point, corrected for the cell's size, and usually by a larger cell in r²SCAN, which in narrow gaps has four. With VASP its structures were searched for in PBEsol and relaxed in r²SCAN, with rVV10 where that is named. The hybrids HSE06 and DD-RSH-CAM, in our DFT code, start mainly from those and from each other's, and r²SCAN's levels are set against HSE06's band edges, so the three aren't independent. Spin–orbit coupling is left out. Where an element has several sites, members may be on different ones. A value that isn't settled is left out, and the members' own records have further doubts. On 104 measured levels r²SCAN was 14% of the gap off on average, which passed our mark. It missed on 3d metals on a site and in Ge. On 105 measured levels HSE06 was 13% of the gap off on average, which passed our mark. It missed on 3d metals on a site, on interstitials and in Ge. On 98 measured levels DD-RSH-CAM was 16% of the gap off on average, which passed our mark. It missed on 3d metals on a site, on interstitials, in Ge, on single acceptors, on interstitial hydrogen and on 3d metals. The tests of the method as it's run here weren't blind: the calculation, and our rules for which values count, were refined after results on those cases had been seen, though nothing was fitted to them. In earlier blind tests against measurement, all three passed our mark on hydrogen and missed it on single donors, and r²SCAN passed it on 3d metals and missed it on single acceptors. A level in the gap is never negative, so the tally of signs says nothing here."], "members": [{"member": "Sb2Te3 (R-3m)", "note": "None is counted, though there may be one, in each method."}, {"member": "BiSbTe3 (P2/m)", "note": "None is counted, though there may be one, in each method."}, {"member": "Sb2Se3 (Pnma)", "note": "It is (+1/−1) in each method. HSE06 isn't given the part of the larger supercell's change that it has already gained.", "r²SCAN+rVV10": 1.2, "HSE06": 1.25, "DD-RSH-CAM": 1.21}, {"member": "Sb2S3 (Pnma)", "note": "It is (+1/−1) in each method.", "r²SCAN+rVV10": 1.43, "HSE06": 1.46, "DD-RSH-CAM": 1.44}], "agreement": {"margin": 0.05, "all methods": {"on_each_member's_sign": {"agree": 2, "disagree": 0}, "on_each_pair's_order": {"agree": 1, "disagree": 0}}, "HSE06 against r²SCAN+rVV10": {"on_each_member's_sign": {"agree": 2, "disagree": 0}, "on_each_pair's_order": {"agree": 1, "disagree": 0}, "mean_difference": 0.04, "mean_absolute_difference_as_percent_of_the_mean_size": 3.0, "mean_absolute_difference_in_changes_between_members_as_percent_of_their_mean_size": 8.7}, "DD-RSH-CAM against r²SCAN+rVV10": {"on_each_member's_sign": {"agree": 2, "disagree": 0}, "on_each_pair's_order": {"agree": 1, "disagree": 0}, "mean_difference": 0.01, "mean_absolute_difference_as_percent_of_the_mean_size": 0.8, "mean_absolute_difference_in_changes_between_members_as_percent_of_their_mean_size": 0.0}}}, {"quantity": "formation energy from the elements at 0 K, with the Fermi level in mid-gap, in eV", "methods_and_checks": ["The guest comes from its element at 0 K, and any atom that it replaces returns to its own, so no compound limits their chemical potentials. The Fermi level is in the middle of HSE06's gap, and each method has its own lowest charge there. The elements have r²SCAN's structures and magnetic orders in each method, but for weak moments and moves worth under 0.05 eV, and any change that r²SCAN found in a larger supercell is added in each. Unless it's noted otherwise, the r²SCAN and rev-vdW-DF2 values are VASP's, shifted by our DFT code's difference from it on single points in r²SCAN. The HSE06 value comes from the same code and supercells as its levels, with no dispersion forces. The rev-vdW-DF2 value comes from single points in VASP on r²SCAN's structures and spins, at each charge within 0.5 eV of the lowest in r²SCAN. HSE06's and rev-vdW-DF2's formation energies haven't been checked against measurements."], "members": [{"member": "Sb2Te3 (R-3m)", "note": "HSE06's value rests on elemental Hf, and a hybrid is poorly suited to a metal with partly filled d bands.", "r²SCAN+rVV10": -1.97, "HSE06": -2.14, "rev-vdW-DF2": -1.52}, {"member": "BiSbTe3 (P2/m)", "note": "HSE06's value rests on elemental Hf, and a hybrid is poorly suited to a metal with partly filled d bands.", "r²SCAN+rVV10": -2.0, "HSE06": -2.19, "rev-vdW-DF2": -1.53}, {"member": "Sb2Se3 (Pnma)", "note": "HSE06's value rests on elemental Hf, and a hybrid is poorly suited to a metal with partly filled d bands. HSE06 isn't given the part of the larger supercell's change that it has already gained.", "r²SCAN+rVV10": -2.9, "HSE06": -3.05, "rev-vdW-DF2": -2.38}, {"member": "Sb2S3 (Pnma)", "note": "HSE06's value rests on elemental Hf, and a hybrid is poorly suited to a metal with partly filled d bands.", "r²SCAN+rVV10": -3.72, "HSE06": -3.87, "rev-vdW-DF2": -3.2}], "agreement": {"margin": 0.1, "all methods": {"on_each_member's_sign": {"agree": 4, "disagree": 0}, "on_each_pair's_order": {"agree": 5, "disagree": 0, "too_close_to_tell": 1}}, "HSE06 against r²SCAN+rVV10": {"on_each_member's_sign": {"agree": 4, "disagree": 0}, "on_each_pair's_order": {"agree": 5, "disagree": 0, "too_close_to_tell": 1}, "mean_difference": -0.165, "mean_absolute_difference_as_percent_of_the_mean_size": 6.2, "mean_absolute_difference_in_changes_between_members_as_percent_of_their_mean_size": 2.3}, "rev-vdW-DF2 against r²SCAN+rVV10": {"on_each_member's_sign": {"agree": 4, "disagree": 0}, "on_each_pair's_order": {"agree": 5, "disagree": 0, "too_close_to_tell": 1}, "mean_difference": 0.49, "mean_absolute_difference_as_percent_of_the_mean_size": 18.5, "mean_absolute_difference_in_changes_between_members_as_percent_of_their_mean_size": 4.2}}}]}